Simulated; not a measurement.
{"step": "cyclo[CH2CH2CH2CHCH]* → cyclo[CH2CH2CHCHCH]* + H*", "face": "Ru(0001)", "about": "Part of a network of reactions for the thermal atomic layer deposition of Ru on itself. The slab was cut from the crystal at rev-vdW-DF2's lattice (a = 2.711, c = 4.276 Å), and is 6.4 Å thick, with its lowest 50% of atoms held. In rev-vdW-DF2's tests of this slab with Cl, CO and an adatom, a finer k-mesh than the energies' moved an energy of adsorption by up to 0.01 eV (0.5%), a wider cell (where the site was the same) by 0.01 eV (0.6%), and more held layers by 0.07 eV (3.3%), where the percentages are of those energies' mean size.", "method": "Plane-wave PAW DFT in our DFT code. rev-vdW-DF2 made the structures and vibrations, from starts that learned potentials proposed, and r²SCAN+rVV10, optB88-vdW and RPBE are single points on those structures. optB88-vdW is close kin to rev-vdW-DF2, so their agreement shows little, and RPBE has no dispersion, so it binds large fragments too weakly. A star marks what is adsorbed. Each fragment is alone in its cell on a clean face, where a film that grows is crowded and rough. Energies are electronic, with no zero-point energy unless they say so. The slab is Ru64, with its lowest 32 atoms held, in a cell of 1.02 nm² by 25 Å, with a dipole correction. Its k-mesh is 2×2 shifted for structures and 3×3 shifted for energies, which are extrapolated from a Gaussian smearing of 0.2 eV. Each energy had a search for lower electronic states. rev-vdW-DF2's also tested for a magnet, and the other methods have spin only where it found one. Wavenumbers are with the slab held still, so by the reduced mass the stretch of a bond to one of its atoms is too low, by up to about half where that atom is much the lighter. Reactants and products are each at their lowest found, and apart, from runs that aren't among those timed here. Free molecules and solids were relaxed in rev-vdW-DF2 too, in cells and meshes of their own, and each method has one cutoff for them and the slab. Atoms count as bonded within 1.22 times the sum of their covalent radii plus 0.1 Å, and hollows of different stacking aren't told apart.", "search": "The learned potential PET-MAD began 18 scans and 40 guesses with the bonds half made, and refined the lowest, which it also tried at 24 other places. Another learned potential climbed from 32 copies of the lowest tops. DFT tried 3 of the lowest paths, and a lower one may exist. Moves between sites and conformers are taken to be faster than the step. One calculator jumped between all these structures, which is the likely cause of any warning on its trajectory's energy.", "known_errors": ["Against 15 barriers of small molecules on Ru, Rh, Ir and NiAl, derived from measurements (three are those of functionals that match molecular beams, one of them RPBE), the mean absolute error was 0.41 eV (46% of the mean size) in rev-vdW-DF2, 0.50 (55%) in r²SCAN+rVV10, 0.35 (39%) in optB88-vdW and 0.16 (18%) in RPBE. On average rev-vdW-DF2 put the 7 from the gas 0.56 eV (77%) too low, the 5 splittings on the surface 0.29 eV (31%) too low and the 3 recombinations 0.28 eV (22%) too high. In rev-vdW-DF2, 29 differences between them of over 0.2 eV (0.87 on average) were 58% off, and 86% had the right sign. So rev-vdW-DF2 missed our pass mark (0.2 eV and 25%, with differences under 50% off and 85% right in sign). RPBE met it. Trends between faces are barely tested. No measured case had a halogen, a precursor or a large ligand, or was on Mo or a silicide.", "A random 162 steps were searched again on PET-MAD alone, about three times as hard and from another seed. In rev-vdW-DF2 its top was over 0.1 eV lower (about 14% of a typical barrier) in 24, and that much higher in 11. Only 10 of the lower ones were converged saddles that lead to the products, and those were at most 0.5 eV lower.", "As a test of the program alone, VASP made r²SCAN+rVV10 single points on the same structures for 1099 steps of smaller fragments without spin. Its barriers differed from our DFT code's by a mean 0.004 eV (0.6% of their mean size), and by at most 0.03."], "outcome": "The top is a saddle that was converged on DFT's forces, with a negative curvature along its mode. DFT relaxations from its two sides gave the structures before and after it. Those could stop at 0.05 eV/Å, so either may be a shelf and no true minimum.", "top_above_the_reactants_eV": {"rev-vdW-DF2": 0.23, "r²SCAN+rVV10": 0.23, "optB88-vdW": 0.29, "RPBE": 0.42, "range": "0.19 eV, 65% of their mean size (0.06 eV without RPBE)"}, "top_above_the_free_molecule_eV": {"rev-vdW-DF2": -1.31, "r²SCAN+rVV10": -1.62, "optB88-vdW": -1.11, "RPBE": 0.24, "range": "1.86 eV, 174% of their mean size (0.51 eV without RPBE)", "signs": "differ, but only by RPBE's"}, "reaction_energy_eV": {"rev-vdW-DF2": -0.39, "r²SCAN+rVV10": -0.45, "optB88-vdW": -0.34, "RPBE": -0.15, "range": "0.30 eV, 90% of their mean size (0.11 eV without RPBE)", "signs": "agree"}, "rates": {"about": "By transition-state theory, at kT/h over the highest in free energy of the top and the two sides, with no tunnelling, diffusion or count of equivalent paths. Where two fragments meet, a constant is per site, and is to be multiplied by both coverages. The adsorbate's atoms vibrate harmonically on a rigid slab, with imaginary modes and those under 50 cm⁻¹ raised to that, which understates the entropy of what is loosely bound.", "°C": [200, 300, 400], "forward": {"rev-vdW-DF2_zero_point_change_to_the_top_eV": -0.15, "rev-vdW-DF2_prefactor_over_the_top_at_300_°C_per_s": "4.8e+12", "log10_rate_constant_per_s": {"rev-vdW-DF2": [11.8, 12.0, 12.2], "r²SCAN+rVV10": [11.8, 12.0, 12.2], "optB88-vdW": [11.2, 11.5, 11.7], "RPBE": [9.7, 10.3, 10.7], "range": [2.1, 1.7, 1.5], "range_without_RPBE": [0.6, 0.5, 0.5]}}, "backward": {"rev-vdW-DF2_zero_point_change_to_the_top_eV": 0.0, "rev-vdW-DF2_prefactor_over_the_top_at_300_°C_per_s": "1.1e+13", "log10_rate_constant_per_s": {"rev-vdW-DF2": [6.4, 7.6, 8.4], "r²SCAN+rVV10": [5.8, 7.1, 8.0], "optB88-vdW": [6.3, 7.5, 8.4], "RPBE": [6.9, 8.0, 8.8], "range": [1.1, 0.9, 0.8], "range_without_RPBE": [0.6, 0.5, 0.4]}}, "from_the_gas": {"about": "Of an ideal gas that is trapped at every collision, and then either leaves or takes this step, on 15 sites a nm².", "collisions_per_site_and_s_at_10_Pa": [9800.0, 8900.0, 8200.0], "log10_chance_per_collision": {"rev-vdW-DF2": [0.0, 0.0, 0.0], "r²SCAN+rVV10": [0.0, 0.0, 0.0], "optB88-vdW": [0.0, 0.0, 0.0], "RPBE": [-6.1, -5.8, -5.6], "range": [6.1, 5.8, 5.6], "range_without_RPBE": [0.0, 0.0, 0.0]}}}, "in_rev-vdW-DF2": {"apart": {"cyclo[CH2CH2CH2CHCH]*": "C to 2 Ru (×2); H to 1 Ru (×2)", "cyclo[CH2CH2CHCHCH]*": "C to 3 Ru; C to 1 Ru (×2); H to 1 Ru", "H*": "H to 3 Ru"}, "along_the_path": {"before": {"eV_against_the_top_on_the_structures_mesh": -0.11, "parting_C11–H12_Å": 1.18, "bonded": "C to 3 Ru; C to 1 Ru (×2); H to 1 Ru"}, "top": {"eV_against_the_top_on_the_structures_mesh": 0.0, "parting_C11–H12_Å": 1.49, "bonded": "C to 3 Ru; C to 1 Ru (×2); H to 1 Ru"}, "after": {"eV_against_the_top_on_the_structures_mesh": -0.42, "parting_C11–H12_Å": 2.35, "bonded": "C to 3 Ru; C to 1 Ru (×2); H to 3 Ru"}}, "at_the_top": {"bonds_to_the_slab_Å": {"C1–Ru(s)": [2.32, 2.46, 2.53], "C3–Ru(s)": [2.14], "C11–Ru(s)": [2.27], "H12–Ru(s)": [1.71]}, "own_bonds_Å": {"C1–C3": 1.47, "C3–C5": 1.53, "C5–C8": 1.54, "C1–C11": 1.47, "C8–C11": 1.53}, "bader_charge_e": -0.29, "bader_charges_e": {"C1": -0.19, "C3": -0.14, "C5": 0.03, "C8": 0.05, "C11": -0.1}, "work_function_eV": {"clean": 5.3, "with_it": 4.27}, "d_band_centre_of_the_bonded_atoms_when_clean_eV": -1.46, "largest_move_of_a_slab_atom_Å": 0.11, "wavenumbers_cm-1": "835i 81 103 143 195 249 307 403 489 540 660 711 782 823 877 896 911 950 993 1012 1027 1061 1110 1165 1187 1202 1223 1273 1292 1409 1422 1695 2476 2663 2925 2981 2985 3021 3028", "structure_Å": "C1 0.00 0.00 1.90; H2 0.90 0.66 2.06; C3 -1.34 0.55 2.14; H4 -1.40 1.52 2.65; C5 -2.17 -0.59 2.74; H6 -2.86 -0.24 3.52; H7 -2.88 -1.09 2.01; C8 -1.15 -1.62 3.24; H9 -0.86 -1.40 4.28; H10 -1.53 -2.66 3.21; C11 0.09 -1.39 2.37; H12 0.01 -2.55 1.44; H13 1.06 -1.70 2.78; Ru(s) -0.03 -1.48 0.11; Ru(s) -1.46 0.89 0.03; Ru(s) 1.32 0.90 0.02"}}, "notes": ["No barrier was sought between the gas and its adsorbed state."], "run_times": ["a search for a fragment's poses with the learned potential PET-MAD (77 atoms): 199 s on 16 vCPUs (AMD EPYC).", "a search for a step's saddles with the learned potential PET-MAD (77 atoms): 598 s on 16 vCPUs (AMD EPYC).", "rev-vdW-DF2 search for a saddle and its ends in our DFT code, with the learned potential PET-MAD choosing the steps, 2 runs (77 atoms): 289 to 386 s each on 16 vCPUs (AMD EPYC).", "rev-vdW-DF2 relaxation of a slab in our DFT code (64 atoms): 29 s on 16 vCPUs (AMD EPYC).", "rev-vdW-DF2 single point on a slab in our DFT code, with a search for lower electronic states, 3 runs (64 to 77 atoms): 18 to 319 s each on 16 vCPUs (AMD EPYC).", "r²SCAN+rVV10 single point on a slab in our DFT code, with a search for lower electronic states, 2 runs (64 to 77 atoms): 115 to 144 s each on 16 vCPUs (AMD EPYC).", "optB88-vdW single point on a slab in our DFT code, with a search for lower electronic states, 2 runs (64 to 77 atoms): 35 to 52 s each on 16 vCPUs (AMD EPYC).", "RPBE single point on a slab in our DFT code, with a search for lower electronic states, 2 runs (64 to 77 atoms): 31 to 38 s each on 16 vCPUs (AMD EPYC).", "searches for saddles and their ends with a learned potential, and not DFT (77 atoms): 20 s on one shared H100.", "rev-vdW-DF2 force constants of an adsorbate by finite differences in our DFT code, 3 runs (77 atoms): 336 to 429 s each on 16 vCPUs (AMD EPYC)."]}